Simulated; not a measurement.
{"formula": "MnCr2HfS6", "space_group": "R3", "property": "magnetic ordering temperature, exchange couplings and magnons", "method": {"name": "r²SCAN linear response, with a classical Monte Carlo", "program": "The DFT code and UppASD 6.0.2"}, "notes": ["The spins are turned slightly, with all the electrons free to relax, and the energy is mapped on E = −Σ J e·e over pairs of unit vectors, so a positive J favours parallel spins.", "In a ferrimagnet the Curie–Weiss temperature describes only the susceptibility far above the transition, and says little about the transition itself.", "The Curie–Weiss temperature is much rougher than an ordering temperature, and can have the wrong sign where couplings compete.", "A coupling's neighbours are the number of such pairs that an atom of its first site has, on average.", "An element's sites are numbered as they come in the structure.", "The values leave out spin–orbit coupling.", "The remaining notes are on the crystal's structure and ground state.", "r²SCAN can choose the wrong magnetic order, or give one to a crystal that really has none."], "caution": "The crystal's structure or ground state is in some doubt; see the notes after the results.", "values": {"curie_temperature_K": 105, "mean_field_temperature_K": 171, "curie_weiss_temperature_K": -107, "model_keeps_the_order": true, "magnon_bandwidth_meV": 40, "spin_wave_stiffness_meV_Å2": 457, "exchange_stiffness_pJ_per_m": 0.98, "mean_spins_with_what_they_induce_μB": {"Mn": 4.79, "Cr1": 2.84, "Cr2": 2.95}, "chief_couplings": [{"pair": "Mn–Cr1", "distance_Å": 3.23, "neighbours": 1, "spins": "opposed", "J_meV": -19.8}, {"pair": "Mn–Cr1", "distance_Å": 4.29, "neighbours": 3, "spins": "opposed", "J_meV": -6.2}, {"pair": "Mn–Cr1", "distance_Å": 6.97, "neighbours": 3, "spins": "opposed", "J_meV": 1.2}, {"pair": "Mn–Cr1", "distance_Å": 6.97, "neighbours": 3, "spins": "opposed", "J_meV": 0.2}, {"pair": "Mn–Cr2", "distance_Å": 3.59, "neighbours": 3, "spins": "opposed", "J_meV": -4.7}, {"pair": "Mn–Cr2", "distance_Å": 8.07, "neighbours": 3, "spins": "opposed", "J_meV": 1.3}, {"pair": "Mn–Cr2", "distance_Å": 8.07, "neighbours": 3, "spins": "opposed", "J_meV": -1.1}, {"pair": "Cr1–Cr2", "distance_Å": 4.54, "neighbours": 3, "spins": "parallel", "J_meV": 4.1}, {"pair": "Cr1–Cr2", "distance_Å": 4.54, "neighbours": 3, "spins": "parallel", "J_meV": 1.3}]}, "structure": {"cell": {"a": 6.177, "c": 16.871}, "sites": [["Mn", "3a", 0, 0, 0], ["Cr", "3a", 0, 0, 0.1916], ["Cr", "3a", 0, 0, 0.6919], ["Hf", "3a", 0, 0, 0.5035], ["S", "9b", 0.0302, 0.6866, 0.2678], ["S", "9b", 0.0301, 0.3469, 0.7668]], "relaxed_in": "r²SCAN", "starting_structure": "a calculated one from the Alexandria database"}, "ground_state": {"method": "r²SCAN", "program": "dft", "energy_above_hull_meV_per_atom": 101, "magnetic_order": "ferrimagnetic"}, "notes_on_the_results": {"notes": ["In this calculation it is an insulator.", "All of one atom's couplings add up to: Mn +47.6, Cr1 +50.2, Cr2 +30.4 meV. In such a sum each counts as positive where it favours this order. The model fades them out between 7 and 14 Å, and each sum is of the faded ones, though the chief couplings are given whole. In the model, parallel spins lie 32 meV per spin above this order, with the structure held.", "In the model this order is stable against every small turn, so no spiral, canting or other order lies lower.", "The magnons are from linear spin-wave theory without anisotropy. Their stiffness is the geometric mean of three principal values that run from 380 to 670 meV Å².", "The response is on a k-mesh of 196 points, with a smearing of 0.05 eV.", "With the same couplings, quantum spins that all had one S would have mean-field and Curie–Weiss temperatures (S + 1)/S times as large as these classical ones. But the model's moments differ in size, and if the real spins do too, no such factor holds.", "For Cr, Mn, Fe and Ni, r²SCAN's couplings are usually too strong (judging by Alaei et al., arXiv:2504.15764). Classical spins order too low, which partly hides that in the temperature.", "The remaining notes are on the crystal's structure and ground state.", "Without a U, the gap in r²SCAN of a compound with moments on an open d shell can be several times too narrow."]}, "run_times": {"this_property": ["r²SCAN single point (10 atoms, 98 k-points, spin-polarised, light settings): 12 s on 4 vCPUs (AMD EPYC).", "r²SCAN single point with exchange couplings (10 atoms, 196 k-points, spin-polarised): 3.5 min on 16 vCPUs (Intel Xeon).", "UppASD, classical Heisenberg Monte Carlo temperature scan with the model's ground state and spin waves (3 spins and 267 couplings per cell, supercells of some thousands of spins): 2.5 min on 2 vCPUs (AMD EPYC).", "Together these used 62 vCPU-minutes."]}}